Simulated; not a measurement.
{"formula": "YNiGa3Al", "space_group": "Cmcm", "property": "optical response and colour of a metal", "method": {"name": "r²SCAN", "program": "dft", "known_error": "In our tests on 21 metals, its reflectance near 633 nm missed the measured one by 4 percentage points in the median, but by 19 to 28 in copper, TiN and AuAl₂, and in an earlier test by 38 in VN."}, "notes": ["The spectrum is that of independent particles, without local fields or spin–orbit coupling. The free electrons' damping isn't calculated, but taken as 0.1 eV. The transitions between bands are smeared by 0.1 eV, and their lifetimes, which would smooth peaks and dips, are left out.", "A reflectance is a flat surface's at normal incidence, and the colour is that of its mirror reflection in daylight. They and ε are means over polarisations. The film is free-standing and has that mean ε, and the sunlight is AM1.5G. The sphere is far smaller than the wavelength, and a value for a range is a mean over photon energy.", "The lowest plasmon is taken as the first energy at which ε₁ rises through zero with an ε₂ under 2, or under 5 if that zero is sharp. The strongest peak of energy loss can lie far higher. Over 8 eV ε₁ often grazes zero, so the plasmon can be many eV wide, and another zero could have counted. Its energy hasn't been tested against measurement."], "values": {"unscreened_plasma_energy_of_free_electrons_eV": 4.66, "least_unscreened_plasma_energy_over_polarisations_eV": 3.27, "polarisation_of_plasmon_and_onset": "along a", "lowest_plasmon_eV": 14.75, "interband_onset_eV": null, "reflectance_percent": {"450 nm": 58, "550 nm": 58, "633 nm": 59, "650 nm": 59}, "permittivity_at_633_nm": {"ε1": -1.5, "ε2": 27}, "interband_ε2": {"0.5 eV": 73, "0.75 eV": 50, "1 eV": 38, "1.25 eV": 33, "1.5 eV": 32, "2 eV": 27, "3 eV": 18, "5 eV": 8.4}, "plasmonic_quality_−ε1/ε2_at_633_nm": 0.06, "colour_CIELAB": {"L*": 81, "a*": 1, "b*": 0, "C*": 1}, "sunlight_absorbed_by_an_opaque_piece_percent": 37, "daylight_through_a_10_nm_film_percent": 17, "width_of_hyperbolic_range_eV": 0.0, "absorption_of_a_small_sphere_in_water_um2_per_um3": {"400 to 700 nm": 12, "700 to 1350 nm": 4.4}, "mean_interband_ε2_from_800_to_2500_nm": 43}, "structure": {"cell": {"a": 4.036, "b": 15.255, "c": 6.531}, "sites": [["Y", "4c", 0, 0.3811, 0.25], ["Ni", "4c", 0, 0.726, 0.25], ["Ga", "4a", 0, 0, 0], ["Ga", "8f", 0, 0.1859, 0.053], ["Al", "4c", 0, 0.5751, 0.25]], "relaxed_in": "r²SCAN", "starting_structure": "a calculated one from the Open Quantum Materials Database"}, "ground_state": {"method": "r²SCAN", "program": "dft", "energy_above_hull_meV_per_atom": 70, "magnetic_order": "none"}, "notes_on_the_results": {"notes": ["The free electrons' plasma energy is 4.66 eV (5.3 along a, 3.3 along b and 5.1 along c). The plasmon is given for light polarised along a, where the crystal conducts best. That polarisation's ε₁ first rises through zero at 2.15 eV, but with an ε₂ of 19 that is too damped to count as a plasmon. The lowest zero that is sharp, or has little loss, is the plasmon at 14.75 eV.", "For light polarised along a, the ε₂ of the transitions between bands is already over 1 at 0.3 eV, the lowest energy that is looked at, so no onset is given. A clear window, in which it stays under 1 just above the plasmon, is looked for only where the plasmon lies under 5 eV.", "At 633 nm, depending on the polarisation, it reflects 54% along a, 62% along b and 61% along c, a contrast of 8 points.", "The absorption of a small sphere of it in water has no strong, clear peak between 0.5 and 5 eV, but rises to 62 μm² per μm³ by 5 eV. The sphere's plasmon needs ε₁ near −3.5 and a small ε₂.", "From 0.37 eV to 1.95 eV, ε₁ is negative for one polarisation and positive for another, and that is the widest of several such stretches. But to count as hyperbolic it has to be larger in size than ε₂ in both, and no such range is 0.05 eV wide. Within that stretch it comes nearest at 0.49 eV, where ε is −92 + 98i along a, 22 + 84i along b and −90 + 90i along c."]}, "run_times": {"this_property": ["r²SCAN single point with independent-particle optics (12 atoms, 360 k-points, 180-point k-mesh for the optics, 152 bands, k·p interpolation between the k-points): 2.8 min on 4 vCPUs (AMD EPYC)."]}}